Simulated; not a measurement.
{"formula": "Sc5RhIn4", "space_group": "P4/mmm", "property": "orbital make-up of the electronic states", "method": {"name": "r²SCAN, with Löwdin's projections of the states", "program": "our DFT code", "known_error": "In our tests on 61 crystals, our DFT code and VASP agreed within 0.05 eV on a centre and 1 point on a share nine times in ten, but another choice of orbitals often changes a share by 10 to 60% of itself, and typically moves a centre by 0.1 eV, or by 0.3 for an early metal's d and 0.7 for a metal's p."}, "notes": ["Our DFT code projects the states on free atoms' orbitals, made orthogonal by Löwdin's method, and our own script averages over energy, so counts and shares are approximate.", "A shell's centre is the mean energy of the middle 80% of its filled states, over all its element's atoms, and its marks are the means around their 10% and 90% points. Its count includes its share of the bonds, so a formally empty shell has one too.", "Energies are from the Fermi level, and states are counted down to −12 eV, or −17 for Sc 3d, In 5s and In 5p. A shell may have gaps between its marks, so its centre is a mean and needn't be a level. Weight in a distant band can pull a mark far out, and the centre too.", "Densities of states are of both spins, and are converged to about 5%, except beside narrow peaks and in dips. Those at the Fermi level are averaged over about 0.1 eV, so beside a steep edge they take in its tail.", "The rest of the states lies in shells that aren't named, such as most elements' outer s, or in no orbital, as between the atoms. Most metals' empty p shells aren't projected on, so their neighbours' counts and shares take in part of that weight.", "The d shell of Sc is wide enough to take in part of the neighbours' states, so its weight in the filled states and at the Fermi level can be too high.", "These states are calculated without spin–orbit coupling, which would split In 5p.", "The remaining notes are on the crystal's structure and ground state.", "r²SCAN can give a metal moments that are too large, or that the real one lacks, and can choose the wrong order."], "caution": "The crystal's structure or ground state is in some doubt; see the notes after the results.", "structure": {"cell": {"a": 3.189, "c": 20.842}, "sites": [["Sc", "1a", 0, 0, 0], ["Sc", "2g", 0, 0, 0.21], ["Sc", "2g", 0, 0, 0.422], ["Rh", "1d", 0.5, 0.5, 0.5], ["In", "2h", 0.5, 0.5, 0.1049], ["In", "2h", 0.5, 0.5, 0.314]], "relaxed_in": "r²SCAN", "starting_structure": "a calculated one from the Alexandria database"}, "values": {"filled_shells": {"Sc 3d": {"electrons_per_atom": 1.8, "centre_eV": -1.79, "lower_mark_eV": -4.6, "upper_mark_eV": -0.3}, "Rh 4d": {"electrons_per_atom": 8.4, "centre_eV": -3.15, "lower_mark_eV": -4.1, "upper_mark_eV": -1.9}, "In 5s": {"electrons_per_atom": 1.1, "centre_eV": -5.91, "lower_mark_eV": -8.1, "upper_mark_eV": -2.7}, "In 5p": {"electrons_per_atom": 2.5, "centre_eV": -2.57, "lower_mark_eV": -6.3, "upper_mark_eV": -0.7}}, "states_at_the_fermi_level_per_eV_per_atom": 0.52, "mean_states_per_eV_per_atom_in_ranges_from_the_fermi_level": {"−1.5 to 0 eV": 0.57, "−0.3 to 0 eV": 0.48, "0 to 0.3 eV": 0.65, "0 to 1.5 eV": 0.87}, "shares_at_the_fermi_level_percent": {"Sc 3d": 67, "In 5p": 15, "Rh 4d": 10, "In 5s": 1, "the rest": 7}, "states_at_the_fermi_level_per_eV_per_atom_of_its_element": {"Sc 3d": 0.7, "Rh 4d": 0.51, "In 5s": 0.019, "In 5p": 0.19}}, "ground_state": {"method": "r²SCAN", "program": "our DFT code", "energy_above_hull_meV_per_atom": 13, "magnetic_order": "ferrimagnetic", "kind_of_order_is_decided_in_this_method": false}, "notes_on_the_results": {"notes": ["Within 1.5 eV of the Fermi level the density of states, per eV and atom and averaged over about 0.1 eV, is highest (1.21) at +1.45 eV. Within 1.5 eV of the Fermi level it is lowest (0.46) at −0.20 eV.", "The remaining notes are on the crystal's structure and ground state.", "The magnetic order is undecided, since the lowest states are too close to rank with confidence."]}, "run_times": {"this_property": ["Our DFT code, r²SCAN single point with density of states (10 atoms, 363 k-points, 1,764-point k-mesh for the density of states, spin-polarised): 57 s on 16 vCPUs (AMD EPYC)."]}}